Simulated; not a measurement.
{"formula": "Cs7Au5O2", "space_group": "Immm", "property": "infrared spectrum", "method": {"name": "r²SCAN, from the harmonic vibrations at Γ and the Born charges", "program": "dft", "known_error": "In our tests of r²SCAN on 200 measured infrared and Raman lines of 41 crystals, half of the frequencies were within 1.6% and nine in ten within 7%, soft ones worst, but no intensity was compared with a measurement."}, "notes": ["By symmetry, the optical modes are 6Ag + 3B1g + 3B2g + 6B3g, seen in Raman spectra alone; 7B1u + 7B2u + 6B3u, seen in infrared spectra alone; and Au, seen in neither.", "Only a few kinds of bond are examined in naming a mode's motion, so it may also stretch others.", "The lines are at their harmonic, transverse frequencies. Stability away from Γ wasn't calculated. Intensities are areas, averaged over directions and for a mole of the formula as it's written. A relative one has the largest as 100, and is null where symmetry forbids the line. Brackets give the direction of the field that is absorbed. Only the main shares of the kinetic energy are given.", "The values leave out spin–orbit coupling.", "The remaining notes are on the crystal's structure and ground state.", "In an intermetallic compound, boride, carbide or silicide of a transition metal, the gap in r²SCAN can be too wide as well as too narrow.", "With spin–orbit coupling a gap in r²SCAN is usually too narrow, so it needn't be nearer the real one than the gap without."], "caution": "Some of these results are doubtful; see the notes after them.", "structure": {"cell": {"a": 6.03, "b": 9.663, "c": 17.235}, "sites": [["Cs", "2a", 0, 0, 0], ["Cs", "4h", 0, 0.2093, 0.5], ["Cs", "8l", 0, 0.2801, 0.1687], ["Au", "2d", 0.5, 0, 0.5], ["Au", "4i", 0, 0, 0.3133], ["Au", "4j", 0.5, 0, 0.1467], ["O", "4g", 0, 0.2918, 0]], "relaxed_in": "r²SCAN", "starting_structure": "a measured one from the Crystallography Open Database"}, "values": {"infrared_active_lines": 20, "strongest_line_cm-1": 504, "its_intensity_km_per_mol": 1148, "total_intensity_km_per_mol": 2353, "highest_polar_longitudinal_frequency_cm-1": 531, "lines": [{"frequency_cm-1": 18, "symmetry": "B3u (∥ a)", "relative_intensity": 0, "raman_active": false, "kinetic_energy": "Au 79%, Cs 21%"}, {"frequency_cm-1": 19, "symmetry": "B2g", "relative_intensity": null, "raman_active": true, "kinetic_energy": "Au 96%"}, {"frequency_cm-1": 24, "symmetry": "B1u (∥ c)", "relative_intensity": 0, "raman_active": false, "kinetic_energy": "Au 63%, Cs 37%"}, {"frequency_cm-1": 27, "symmetry": "B2g", "relative_intensity": null, "raman_active": true, "kinetic_energy": "Au 80%, Cs 20%"}, {"frequency_cm-1": 28, "symmetry": "B3g", "relative_intensity": null, "raman_active": true, "kinetic_energy": "Au 72%, Cs 27%"}, {"frequency_cm-1": 31, "symmetry": "Ag", "relative_intensity": null, "raman_active": true, "kinetic_energy": "Au 96%"}, {"frequency_cm-1": 31, "symmetry": "B3u (∥ a)", "relative_intensity": 0, "raman_active": false, "kinetic_energy": "Au 50%, Cs 47%"}, {"frequency_cm-1": 33, "symmetry": "B2u (∥ b)", "relative_intensity": 0, "raman_active": false, "kinetic_energy": "Au 73%, Cs 27%"}, {"frequency_cm-1": 35, "symmetry": "Ag", "relative_intensity": null, "raman_active": true, "kinetic_energy": "Au 99%"}, {"frequency_cm-1": 37, "symmetry": "B3g", "relative_intensity": null, "raman_active": true, "kinetic_energy": "Au 78%, Cs 21%"}, {"frequency_cm-1": 38, "symmetry": "B1u (∥ c)", "relative_intensity": 1, "raman_active": false, "kinetic_energy": "Au 52%, Cs 47%"}, {"frequency_cm-1": 39, "symmetry": "Au", "relative_intensity": null, "raman_active": false, "kinetic_energy": "Cs 100%"}, {"frequency_cm-1": 40, "symmetry": "B2u (∥ b)", "relative_intensity": 1, "raman_active": false, "kinetic_energy": "Au 56%, Cs 42%"}, {"frequency_cm-1": 43, "symmetry": "B3u (∥ a)", "relative_intensity": 0, "raman_active": false, "kinetic_energy": "Cs 59%, Au 39%"}, {"frequency_cm-1": 45, "symmetry": "B3g", "relative_intensity": null, "raman_active": true, "kinetic_energy": "Cs 98%"}, {"frequency_cm-1": 45, "symmetry": "B1g", "relative_intensity": null, "raman_active": true, "kinetic_energy": "Cs 98%"}, {"frequency_cm-1": 45, "symmetry": "B1u (∥ c)", "relative_intensity": 1, "raman_active": false, "kinetic_energy": "Au 58%, Cs 41%"}, {"frequency_cm-1": 46, "symmetry": "B3g", "relative_intensity": null, "raman_active": true, "kinetic_energy": "Cs 57%, Au 43%"}, {"frequency_cm-1": 47, "symmetry": "B2u (∥ b)", "relative_intensity": 0, "raman_active": false, "kinetic_energy": "Cs 60%, Au 39%"}, {"frequency_cm-1": 52, "symmetry": "B3u (∥ a)", "relative_intensity": 7, "raman_active": false, "kinetic_energy": "Cs 57%, Au 42%"}, {"frequency_cm-1": 53, "symmetry": "B1u (∥ c)", "relative_intensity": 3, "raman_active": false, "kinetic_energy": "Cs 79%, Au 19%"}, {"frequency_cm-1": 56, "symmetry": "Ag", "relative_intensity": null, "raman_active": true, "kinetic_energy": "Cs 98%"}, {"frequency_cm-1": 56, "symmetry": "B2u (∥ b)", "relative_intensity": 1, "raman_active": false, "kinetic_energy": "Cs 82%, Au 16%"}, {"frequency_cm-1": 57, "symmetry": "B2g", "relative_intensity": null, "raman_active": true, "kinetic_energy": "Cs 76%, Au 24%"}, {"frequency_cm-1": 64, "symmetry": "B3g", "relative_intensity": null, "raman_active": true, "kinetic_energy": "Cs 92%"}, {"frequency_cm-1": 65, "symmetry": "B2u (∥ b)", "relative_intensity": 7, "raman_active": false, "kinetic_energy": "Cs 63%, Au 33%"}, {"frequency_cm-1": 65, "symmetry": "Ag", "relative_intensity": null, "raman_active": true, "kinetic_energy": "Cs 97%"}, {"frequency_cm-1": 67, "symmetry": "B1g", "relative_intensity": null, "raman_active": true, "kinetic_energy": "Cs 95%"}, {"frequency_cm-1": 68, "symmetry": "B1u (∥ c)", "relative_intensity": 0, "raman_active": false, "kinetic_energy": "Cs 99%"}, {"frequency_cm-1": 81, "symmetry": "Ag", "relative_intensity": null, "raman_active": true, "kinetic_energy": "Cs 100%"}, {"frequency_cm-1": 82, "symmetry": "B1u (∥ c)", "relative_intensity": 6, "raman_active": false, "kinetic_energy": "Au 52%, Cs 47%"}, {"frequency_cm-1": 86, "symmetry": "B3u (∥ a)", "relative_intensity": 3, "raman_active": false, "kinetic_energy": "Cs 67%, Au 33%"}, {"frequency_cm-1": 98, "symmetry": "B2u (∥ b)", "relative_intensity": 6, "raman_active": false, "kinetic_energy": "Cs 80%, Au 18%"}, {"frequency_cm-1": 155, "symmetry": "B1g", "relative_intensity": null, "raman_active": true, "kinetic_energy": "O 93%", "motion": "turns AuO₂ groups"}, {"frequency_cm-1": 194, "symmetry": "B3g", "relative_intensity": null, "raman_active": true, "kinetic_energy": "O 95%", "motion": "turns AuO₂ groups"}, {"frequency_cm-1": 241, "symmetry": "B3u (∥ a)", "relative_intensity": 24, "raman_active": false, "kinetic_energy": "O 93%", "motion": "bends AuO₂ groups"}, {"frequency_cm-1": 264, "symmetry": "B1u (∥ c)", "relative_intensity": 41, "raman_active": false, "kinetic_energy": "O 95%", "motion": "bends AuO₂ groups"}, {"frequency_cm-1": 504, "symmetry": "B2u (∥ b)", "relative_intensity": 100, "raman_active": false, "kinetic_energy": "O 86%", "motion": "stretches Au–O antisymmetrically"}, {"frequency_cm-1": 562, "symmetry": "Ag", "relative_intensity": null, "raman_active": true, "kinetic_energy": "O 100%", "motion": "stretches Au–O symmetrically"}]}, "ground_state": {"method": "r²SCAN", "program": "dft", "energy_above_hull_meV_per_atom": 0, "magnetic_order": "none"}, "notes_on_the_results": {"notes": ["The Born charges, as means over directions and each element's atoms, are 1.28 for Cs, −0.90 for Au and −2.23 for O. A line's dipole needn't follow from the mean Born charges, since their principal values run from 1.04 to 2.21 for Cs, from −1.19 to 2.21 for Au and from −3.13 to −1.55 for O.", "The lowest vibration at Γ, at 18 cm⁻¹, is too near zero to tell whether the crystal would distort."]}, "run_times": {"this_property": ["r²SCAN DFPT Γ-point phonons, permittivity and Born charges with their ground state (14 atoms, 48 k-points, further k-points of its own for the field's response): 1.9 min on 16 vCPUs (AMD EPYC)."]}}